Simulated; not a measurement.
{"formula": "Tl4CdI6", "space_group": "P4/mnc", "property": "relaxed structure and ground state", "method": {"name": "r²SCAN+D4", "program": "dft", "in_general": "The crystal is relaxed with density functional theory in a plane-wave PAW code, using r²SCAN+D4, with spin. That is r²SCAN, a meta-GGA functional, with the D4 correction for dispersion forces. DFT starts from a learned potential's guess (PET-MAD or PET-OMat) where that lies near the starting structure, and from the starting structure too where the guess goes far. A few collinear magnetic orders are tried wherever a moment survives, and the relaxation keeps the starting symmetry unless such an order lowers it. All this is at 0 K, for perfectly ordered crystals, without zero-point energy, spin–orbit coupling or a Hubbard U. D4 adds an attraction between pairs of atoms, whose strength goes by their elements, their numbers of neighbours and their estimated charges, and a term for triples. For many elements the pairs' strength can change abruptly with the number of neighbours, which put steps of up to 40 meV per atom in the energies of their measured crystals as we scaled the cells. Such steps turned up with Be, Na, Mg, K, Ca, Cr, Mn, Fe, Co, Ni, Rb, Sr, Tc, Ru, Pd, In, Sn, Cs, Ba, Eu, Re, Os, Tl and Pb, though seldom with some of them. Smaller ones, of up to about 7 meV per atom, also turned up with some of the other elements, most often Mo and W.", "caveats": ["Spin–orbit coupling, which is left out, may narrow this gap. In our tests on 202 insulators with thallium, pooled over methods from PBE and r²SCAN to hybrids and G₀W₀, it took 0.15 eV off the gap in the median, and up to 1.0."]}, "notes": ["The dispersion term of r²SCAN+D4 can change abruptly with an atom's number of neighbours. As we scaled measured crystals' cells, this put steps of up to 13 meV per atom in the energies of some with Tl. We didn't check this crystal or its elements' references for such a step. One could make its cell and energy wrong."], "values": {"volume_Å3_per_atom": 39.19, "density_g_per_cm3": 6.52, "formation_energy_eV_per_atom": -0.755, "band_gap_eV": 2.56, "least_direct_gap_eV": 2.56, "magnetic_order": "none"}, "structure": {"cell": {"a": 9.368, "c": 9.824}, "sites": [["Tl", "8g", 0.1502, 0.6502, 0.25], ["Cd", "2a", 0, 0, 0], ["I", "4e", 0, 0, 0.2904], ["I", "8h", 0.137, 0.309, 0]], "relaxed_in": "r²SCAN+D4", "starting_structure": "a measured one from the Crystallography Open Database", "before_relaxation": {"space_group": "P4/mnc", "cell": {"a": 9.229, "c": 9.605}, "sites": [["Tl", "8g", 0.1466, 0.6466, 0.25], ["Cd", "2a", 0, 0, 0], ["I", "4e", 0, 0, 0.289], ["I", "8h", 0.1411, 0.3157, 0]]}}, "measured": ["Measured at an unlisted temperature: a = 9.229 Å and c = 9.605 Å (Wang et al., Crystal Growth & Design, 2014; COD 4510234). The relaxed volume is 5.4% larger. In the measured cell, the relaxed fractional coordinates put every atom within 0.08 Å of its measured place."], "notes_on_the_results": {"notes": ["Relaxed Tl₄CdI₆: space group P4/mnc, 22 atoms in the primitive cell, 39.19 Å³ per atom, 6.52 g/cm³", "Neighbours: Tl has 8 I at 3.50 to 4.03 Å and 1 Tl at 3.98 Å. Cd has 6 I (2 at 2.85 and 4 at 3.17 Å) [CdI₆ octahedron, uneven bonds]. I1 has 1 Cd at 2.85 Å and 4 Tl at 3.59 Å. I2 has 1 Cd at 3.17 Å and 6 Tl (2 at 3.50, 2 at 3.66 and 2 at 4.03 Å).", "Formation energy: −0.755 eV per atom, from hcp Tl (space group P6_3/mmc), hcp Cd (space group P6_3/mmc) and solid I₂ (space group Cmce).", "Magnetism: no moments survive from a start with parallel spins.", "Band gap (r²SCAN+D4): 2.56 eV, direct, at Γ. Spin–orbit coupling, which is left out, may narrow this gap. In our tests on 202 insulators with thallium, pooled over methods from PBE and r²SCAN to hybrids and G₀W₀, it took 0.15 eV off the gap in the median, and up to 1.0."]}, "run_times": {"this_calculation": ["r²SCAN+D4 single point (22 atoms, 3×3×3 k-mesh, spin-polarised): 57 s on 4 vCPUs (AMD EPYC).", "r²SCAN+D4 relaxation, 2 runs (22 atoms): 11 s (54 k-points, 2 steps) and 17 s (3×3×3 k-mesh, 6 steps) on 16 vCPUs.", "r²SCAN+D4 single point with band energies (22 atoms, 3×3×3 k-mesh, bands at 52 k-points): 21 s on 16 vCPUs (AMD EPYC).", "r²SCAN+D4 single point with band energies (22 atoms, 3×3×3 k-mesh, bands at 5 k-points): 19 s on 4 vCPUs (AMD EPYC).", "Together these used 18 vCPU-minutes."]}}